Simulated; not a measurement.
{"material": "WTe₂ on MoTeS", "family": "stacked monolayers of transition-metal dichalcogenides", "design": {"first": "MoTeS", "second": "WTe2"}, "what": "The band offsets of one monolayer on another. The barrier for an electron is the second sheet's conduction edge less the first's, and for a hole the first's valence edge less the second's. Where a sheet's two faces are of different elements, the one named last faces the other sheet. A polar sheet's free structure may be given either way up. No sheet's stability was tested. Structures are Cartesian, in Å.", "method": "Each free sheet is relaxed in r²SCAN+rVV10 within its structure type, after a rough relaxation in PBEsol. Its band edges against the vacuum are HSE06's, with r²SCAN's shift by spin–orbit coupling. A slightly strained common cell, relaxed in r²SCAN+rVV10, adds the dipole that joining makes. It stands for a twisted or incommensurate stack, on which the spacing and binding depend. The sheets' mixing of states and screening of each other are left out, as are excitons, and an alloy is one ordered cell. All is in VASP, without spin polarisation.", "check_against_measurements": {"summary": "Five measured barriers for electrons, all between dichalcogenides of Mo, W or Pt, were missed by 0.07 eV on average, and the difference between two that share a sheet by 0.13 eV, against 0.29 for predicting no change. Three are differences of excitons' energies that neglect their binding, so are probably too small (Baranowski 2017, Catanzaro 2023, Zhao 2024), one is converted from a valence offset (Li 2021, with Goryca 2019's gaps), and the only one from tunnelling spectra was missed by 0.26 eV (Zhang 2025). No polar sheet, no sheet of Zr, Hf or Pd, and no gap or binding energy was checked.", "properties": {"barrier for electrons": {"bar": "missed, with only five measured junctions and four independent changes, where it asks for six of each (their error in a change was 0.13 eV, against 0.29 for predicting none)", "least_change_taken_as_resolved": "0.3 eV"}}, "failed": {"barrier for holes": "an error in a change of 1.12 eV, against a bar of 0.35 and 1.07 for predicting no change, mostly through three doubtful measurements among nine"}}, "warnings": ["This is the prismatic form of WTe₂. The monolayer that is grown has the distorted 1T′ structure instead, with a far smaller gap (Tang et al., arXiv:1703.03151)."], "caution": "Some of these results are doubtful; see the notes after them.", "first": {"name": "MoTeS", "formula": "MoTeS", "structure_type": "trigonal prisms, like MoS₂", "edges_against_the_facing_vacuum_eV": {"r2SCAN": {"valence": -6.036, "conduction": -4.918}, "HSE06": {"valence": -6.316, "conduction": -4.807}, "HSE06_with_spin_orbit_shift": {"valence": -6.302, "conduction": -4.812}}, "edges_in_this_cell's_zone": ["0.06 Å⁻¹ from Γ", "K"], "gap_eV": 1.49, "least_direct_gap_eV": 1.747, "vacuum_rise_from_far_to_facing_side_eV": 1.564, "before_relaxing": {"symbols": ["S", "Mo", "Te"], "cell": [[3.1571, 0.0, 0.0], [-1.57855, 2.734129, 0.0], [0.0, 0.0, 17.622371]], "positions": [[-0.0, 1.822753, 7.0], [0.0, 0.0, 8.576602], [-0.0, 1.822753, 10.622371]]}, "relaxed": {"symbols": ["S", "Mo", "Te"], "cell": [[3.353592, 0.0, 0.0], [-1.676796, 2.904296, 0.0], [0.0, 0.0, 17.358721]], "positions": [[-0.0, 1.936197, 7.0], [-0.0, 0.0, 8.468787], [-0.0, 1.936197, 10.358721]]}}, "second": {"name": "WTe2", "formula": "WTe2", "structure_type": "trigonal prisms, like MoS₂", "edges_against_the_facing_vacuum_eV": {"r2SCAN": {"valence": -4.834, "conduction": -3.668}, "HSE06": {"valence": -4.999, "conduction": -3.532}, "HSE06_with_spin_orbit_shift": {"valence": -4.718, "conduction": -3.578}}, "edges_in_this_cell's_zone": ["K", "K"], "gap_eV": 1.139, "least_direct_gap_eV": 1.139, "vacuum_rise_from_far_to_facing_side_eV": -0.0, "before_relaxing": {"symbols": ["Te", "W", "Te"], "cell": [[3.6025, 0.0, 0.0], [-1.80125, 3.119857, 0.0], [0.0, 0.0, 17.598054]], "positions": [[-0.0, 2.079904, 7.0], [0.0, 0.0, 8.799027], [-0.0, 2.079904, 10.598054]]}, "relaxed": {"symbols": ["Te", "W", "Te"], "cell": [[3.541878, 0.0, 0.0], [-1.770939, 3.067357, 0.0], [0.0, 0.0, 17.598324]], "positions": [[-0.0, 2.044904, 7.0], [-0.0, 0.0, 8.799162], [-0.0, 2.044904, 10.598324]]}}, "alignment": "type II or III, which this method doesn't settle. In the free sheets the conduction edge of MoTeS is 0.09 eV below the valence edge of WTe₂, and with the dipole it is 0.13 eV above", "barriers_from_first_into_second_eV": {"electron": 1.005, "hole": -1.356}, "stack": {"principal_strains": [[0.0074, 0.0074], [-0.0072, -0.0072]], "spacing_A": 3.558, "rigid_binding_meV_per_A2": 18.13, "rise_of_second_sheet_by_the_dipole_eV": -0.229, "before_relaxing": {"symbols": ["S", "Mo", "Te", "S", "Mo", "Te", "S", "Mo", "Te", "S", "Mo", "Te", "S", "Mo", "Te", "S", "Mo", "Te", "S", "Mo", "Te", "S", "Mo", "Te", "S", "Mo", "Te", "S", "Mo", "Te", "S", "Mo", "Te", "S", "Mo", "Te", "S", "Mo", "Te", "Te", "W", "Te", "Te", "W", "Te", "Te", "W", "Te", "Te", "W", "Te", "Te", "W", "Te", "Te", "W", "Te", "Te", "W", "Te", "Te", "W", "Te", "Te", "W", "Te", "Te", "W", "Te", "Te", "W", "Te", "Te", "W", "Te"], "cell": [[12.180812, 0.0, 0.0], [-6.090407, 10.548893, 0.0], [0.0, 0.0, 24.449045]], "positions": [[-1.40548, 8.385018, 10.358721], [-2.810958, 9.73744, 8.889934], [-1.40548, 8.385018, 7.0], [1.87397, 7.573564, 10.358721], [0.468492, 8.925986, 8.889934], [1.87397, 7.573564, 7.0], [5.153419, 6.762111, 10.358721], [3.747941, 8.114533, 8.889934], [5.153419, 6.762111, 7.0], [8.432869, 5.950658, 10.358721], [7.027391, 7.30308, 8.889934], [8.432869, 5.950658, 7.0], [-0.468494, 5.139205, 10.358721], [-1.873972, 6.491626, 8.889934], [-0.468494, 5.139205, 7.0], [2.810956, 4.327751, 10.358721], [1.405478, 5.680173, 8.889934], [2.810956, 4.327751, 7.0], [6.090405, 3.516298, 10.358721], [4.684927, 4.86872, 8.889934], [6.090405, 3.516298, 7.0], [9.369855, 2.704845, 10.358721], [7.964376, 4.057267, 8.889934], [9.369855, 2.704845, 7.0], [0.468492, 1.893391, 10.358721], [-0.936986, 3.245813, 8.889934], [0.468492, 1.893391, 7.0], [3.747942, 1.081938, 10.358721], [2.342464, 2.43436, 8.889934], [3.747942, 1.081938, 7.0], [7.027391, 0.270485, 10.358721], [5.621913, 1.622907, 8.889934], [7.027391, 0.270485, 7.0], [4.216433, 10.007924, 10.358721], [8.901362, 0.811453, 8.889934], [4.216433, 10.007924, 7.0], [-4.684929, 9.196471, 10.358721], [0.0, 0.0, 8.889934], [-4.684929, 9.196471, 7.0], [4.370269, 7.202596, 17.449045], [3.355202, 8.960744, 15.649883], [4.370269, 7.202596, 13.850721], [7.415473, 5.444447, 17.449045], [6.400405, 7.202595, 15.649883], [7.415473, 5.444447, 13.850721], [-1.720136, 7.202596, 17.449045], [-2.735204, 8.960744, 15.649883], [-1.720136, 7.202596, 13.850721], [1.325067, 5.444447, 17.449045], [0.309999, 7.202595, 15.649883], [1.325067, 5.444447, 13.850721], [4.37027, 3.686298, 17.449045], [3.355202, 5.444447, 15.649883], [4.37027, 3.686298, 13.850721], [7.415473, 1.928149, 17.449045], [6.400405, 3.686298, 15.649883], [7.415473, 1.928149, 13.850721], [10.460676, 0.170001, 17.449045], [9.445609, 1.928149, 15.649883], [10.460676, 0.170001, 13.850721], [-1.720136, 3.686298, 17.449045], [-2.735204, 5.444447, 15.649883], [-1.720136, 3.686298, 13.850721], [1.325067, 1.928149, 17.449045], [0.31, 3.686298, 15.649883], [1.325067, 1.928149, 13.850721], [4.37027, 0.170001, 17.449045], [3.355203, 1.928149, 15.649883], [4.37027, 0.170001, 13.850721], [1.325066, 8.960745, 17.449045], [6.400406, 0.17, 15.649883], [1.325066, 8.960745, 13.850721], [-4.76534, 8.960745, 17.449045], [0.31, 0.17, 15.649883], [-4.76534, 8.960745, 13.850721]]}, "relaxed": {"symbols": ["S", "Mo", "Te", "S", "Mo", "Te", "S", "Mo", "Te", "S", "Mo", "Te", "S", "Mo", "Te", "S", "Mo", "Te", "S", "Mo", "Te", "S", "Mo", "Te", "S", "Mo", "Te", "S", "Mo", "Te", "S", "Mo", "Te", "S", "Mo", "Te", "S", "Mo", "Te", "Te", "W", "Te", "Te", "W", "Te", "Te", "W", "Te", "Te", "W", "Te", "Te", "W", "Te", "Te", "W", "Te", "Te", "W", "Te", "Te", "W", "Te", "Te", "W", "Te", "Te", "W", "Te", "Te", "W", "Te", "Te", "W", "Te"], "cell": [[12.180812, 0.0, 0.0], [-6.090407, 10.548893, 0.0], [0.0, 0.0, 24.5212]], "positions": [[-1.402641, 8.38816, 10.343529], [-2.809834, 9.738868, 8.880469], [-1.405631, 8.385256, 7.000994], [1.873796, 7.569693, 10.34626], [0.469772, 8.926114, 8.881455], [1.874412, 7.573765, 7.001175], [5.157417, 6.759276, 10.339283], [3.748354, 8.112697, 8.880436], [5.153497, 6.762366, 7.000529], [8.439424, 5.95344, 10.342269], [7.028599, 7.302863, 8.880218], [8.432595, 5.950831, 7.00082], [-0.468574, 5.141083, 10.347923], [-1.872877, 6.493004, 8.880838], [-0.468546, 5.139124, 7.001272], [2.808079, 4.328767, 10.346286], [1.405157, 5.679726, 8.88089], [2.811231, 4.327577, 7.001118], [6.092167, 3.516815, 10.348649], [4.685339, 4.867194, 8.881958], [6.090439, 3.516323, 7.001654], [9.36864, 2.703057, 10.345857], [7.964275, 4.057427, 8.882682], [9.370034, 2.704984, 7.001198], [0.462749, 1.894821, 10.338242], [-0.9387, 3.246586, 8.881064], [0.468509, 1.893056, 7.000621], [3.745399, 1.086419, 10.342399], [2.341362, 2.434735, 8.881059], [3.747996, 1.081536, 7.000875], [7.026509, 0.267712, 10.34712], [5.622396, 1.623354, 8.88299], [7.027591, 0.270682, 7.001303], [4.214094, 10.001839, 10.336496], [8.900753, 0.811133, 8.881962], [4.216938, 10.007961, 7.00052], [-4.68308, 9.198561, 10.331131], [-0.000874, 4.4e-05, 8.880028], [-4.684916, 9.196603, 7.0], [4.3702, 7.202838, 17.520884], [3.353759, 8.962056, 15.71221], [4.365893, 7.205196, 13.903547], [7.41555, 5.444677, 17.520628], [6.398964, 7.201008, 15.712905], [7.411198, 5.441508, 13.900873], [-1.720052, 7.20272, 17.520628], [-2.734173, 8.959664, 15.712546], [-1.721548, 7.198527, 13.900186], [1.325102, 5.444587, 17.520243], [0.310174, 7.202318, 15.710218], [1.325849, 5.444934, 13.896995], [4.370073, 3.686362, 17.520475], [3.353652, 5.44343, 15.71085], [4.371243, 3.685247, 13.897951], [7.415566, 1.928309, 17.520597], [6.399388, 3.685768, 15.711957], [7.41555, 1.92972, 13.897145], [10.460872, 0.170108, 17.520893], [9.445073, 1.929835, 15.711936], [10.461321, 0.175396, 13.905429], [-1.720021, 3.686389, 17.520466], [-2.736661, 5.443371, 15.711109], [-1.719186, 3.687125, 13.898638], [1.325087, 1.92835, 17.520914], [0.310056, 3.687337, 15.71102], [1.33088, 1.928257, 13.90401], [4.370299, 0.169954, 17.520648], [3.356912, 1.927498, 15.711974], [4.373598, 0.166648, 13.901152], [1.325029, 8.960594, 17.520444], [6.400504, 0.169938, 15.711452], [1.324027, 8.963421, 13.898505], [-4.765406, 8.96073, 17.5212], [0.309606, 0.17057, 15.713144], [-4.766079, 8.958247, 13.909957]]}}, "notes_on_the_results": {"warnings": ["Whatever its alignment is said to be, the junction has next to no gap, by HSE06's or r²SCAN's edges or at the k-points of the strained stack. Electrons can then cross between the sheets, which the stack's coarse k-mesh counts badly, so the dipole, the barriers and the type of alignment are unreliable."]}, "run_times": ["r²SCAN+rVV10 relaxation of a free sheet in VASP, on 10×10 k-points (3 atoms): 472 s on 16 vCPUs (Intel Xeon).", "r²SCAN and HSE06 bands of a free sheet in VASP, on 18×18 k-points, 2 runs (3 atoms): 262 to 364 s each on 16 vCPUs (AMD EPYC, Intel Xeon).", "r²SCAN bands of a free sheet with spin–orbit coupling in VASP, on 36×36 k-points, 2 runs (3 atoms): 452 to 470 s each on 16 vCPUs (AMD EPYC, Intel Xeon).", "r²SCAN+rVV10 relaxation of a free sheet in VASP, on 9×9 k-points (3 atoms): 290 s on 16 vCPUs (Intel Xeon).", "r²SCAN+rVV10 search for the stack's spacing in VASP, on 2×2 k-points (75 atoms): 2,617 s on 60 vCPUs (Intel Xeon).", "r²SCAN+rVV10 relaxation of the stack in VASP, on 2×2 k-points (75 atoms): 1,343 s on 60 vCPUs (AMD EPYC).", "r²SCAN+rVV10 energy and dipole of the stack in VASP, on 2×2 k-points (75 atoms): 2,681 s on 60 vCPUs (Intel Xeon).", "r²SCAN+rVV10 energy and dipole of the stack's lower sheet in VASP, on 2×2 k-points (39 atoms): 416 s on 60 vCPUs (AMD EPYC).", "r²SCAN+rVV10 energy and dipole of the stack's upper sheet in VASP, on 2×2 k-points (36 atoms): 254 s on 60 vCPUs (Intel Xeon)."]}